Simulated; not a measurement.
{"formula": "NiIrAsO6", "space_group": "P-31c", "property": "orbital make-up of the electronic states", "method": {"name": "r²SCAN+U (U = 2.4 eV on Ni), with Löwdin's projections of the states", "program": "our DFT code", "known_error": "In our tests on eleven compounds of Cr to Ni, VASP's U, which acts on other orbitals than our DFT code's, gave the d states 1 to 9 points more of the valence edge, in one made the lowest empty state another band's, and moved the d states' centre up by up to 0.4 eV and the anion's p down by up to 0.6 in the five where those were compared, while another choice of orbitals often changes a share by 10 to 60% of itself."}, "notes": ["Our DFT code projects the states on free atoms' orbitals, made orthogonal by Löwdin's method, and our own script averages over energy, so counts and shares are approximate.", "A shell's centre is the mean energy of the middle 80% of its filled states, over all its element's atoms, and its marks are the means around their 10% and 90% points. Its count includes its share of the bonds, so a formally empty shell has one too.", "What a shell has below the lowest energy that is counted, as in the 2s bands of N, O and F, is left out, so its count can be short.", "Energies are from the Fermi level, and states are counted down to −12 eV, or −17 for As 4s. A shell may have gaps between its marks, so its centre is a mean and needn't be a level. Weight in a distant band can pull a mark far out, and the centre too.", "The U lowers the filled states of the shell that it acts on and raises the empty ones, so these figures depend on its size.", "Densities of states are of both spins, and are converged to about 5%, except beside narrow peaks and in dips. Those at the Fermi level are averaged over about 0.1 eV, so beside a steep edge they take in its tail.", "The rest of the states lies in shells that aren't named, such as most elements' outer s, or in no orbital, as between the atoms. Most metals' empty p shells aren't projected on, so their neighbours' counts and shares take in part of that weight.", "These states are calculated without spin–orbit coupling, which would split Ir 5d.", "The remaining notes are on the crystal's structure and ground state.", "The magnetic orders were compared without spin–orbit coupling, which is strong on Ir, and can change which is lowest.", "r²SCAN+U can choose the wrong magnetic order, or give one to a crystal that really has none."], "caution": "The crystal's structure or ground state is in some doubt; see the notes after the results.", "values": {"filled_shells": {"Ni 3d": {"electrons_per_atom": 8.2, "centre_eV": -3.76, "lower_mark_eV": -6.2, "upper_mark_eV": -2.2}, "Ir 5d": {"electrons_per_atom": 6.4, "centre_eV": -4.3, "lower_mark_eV": -7.9, "upper_mark_eV": -0.5}, "As 4s": {"electrons_per_atom": 0.7, "centre_eV": -10.3, "lower_mark_eV": -11.1, "upper_mark_eV": -3.7}, "As 4p": {"electrons_per_atom": 1.1, "centre_eV": -7.0, "lower_mark_eV": -8.2, "upper_mark_eV": -3.7}, "O 2p": {"electrons_per_atom": 4.9, "centre_eV": -4.42, "lower_mark_eV": -7.8, "upper_mark_eV": -1.6}}, "states_at_the_fermi_level_per_eV_per_atom": 0.14, "mean_states_per_eV_per_atom_in_ranges_from_the_fermi_level": {"−1.5 to 0 eV": 0.33, "−0.3 to 0 eV": 0.15, "0 to 0.3 eV": 0.35, "0 to 1.5 eV": 0.15}, "shares_at_the_fermi_level_percent": {"Ir 5d": 49, "O 2p": 45, "As 4s": 2, "Ni 3d": 1, "As 4p": 1, "the rest": 2}, "states_at_the_fermi_level_per_eV_per_atom_of_its_element": {"Ni 3d": 0.019, "Ir 5d": 0.63, "As 4s": 0.021, "As 4p": 0.011, "O 2p": 0.094}}, "structure": {"cell": {"a": 4.964, "c": 8.649}, "sites": [["Ni", "2b", 0, 0, 0], ["Ir", "2c", "1/3", "2/3", 0.25], ["As", "2d", "2/3", "1/3", 0.25], ["O", "12i", 0.0166, 0.3611, 0.6334]], "relaxed_in": "r²SCAN+U (U = 2.4 eV on Ni)", "starting_structure": "a calculated one from the Alexandria database"}, "ground_state": {"method": "r²SCAN+U", "program": "our DFT code", "energy_above_hull_meV_per_atom": 77, "magnetic_order": "ferrimagnetic"}, "notes_on_the_results": {"notes": ["Within 1.5 eV of the Fermi level the density of states, per eV and atom and averaged over about 0.1 eV, is highest (0.53) at −1.35 eV. Within 1.5 eV of the Fermi level it is lowest (0.000) at the upper end of that range.", "The remaining notes are on the crystal's structure and ground state.", "The Ir ions lie on a symmetry axis and, by a rough count from the net moment, may have their d level partly filled, and no run started from a Jahn–Teller distortion that alternates from ion to ion. So r²SCAN+U could have missed a gap that needs such a distortion, or an order of the orbitals or charges.", "The electrons with a U may settle in several states, and this is the lowest that a search found in this cell.", "The crystal comes out as a metal with its U, which suits insulators: a U favours moments, and an order of charges or orbitals that would open a gap can be missed.", "Spin–orbit coupling takes the ground state's density of states at the Fermi level from 0.14 to 0.11 per eV per atom."]}, "run_times": {"this_property": ["Our DFT code, r²SCAN+U single point with density of states (18 atoms, 256 k-points, 1,800-point k-mesh for the density of states, spin-polarised): 49 s on 16 vCPUs (AMD EPYC)."]}}